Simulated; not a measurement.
{"formula": "Re2P", "space_group": "Pnma", "property": "the elastic constants, and the bulk, shear and Young's moduli", "method": {"name": "small strains, starting from the crystal as relaxed in revTPSS", "program": "VASP 6.6.1", "run_in": "revTPSS", "as_run": ["VASP strained the relaxed crystal, in revTPSS."], "in_general": "The cell is strained slightly along each independent direction, its atoms are relaxed, and the elastic constants are read from the stresses, in the ground state's own method and magnetic order. The moduli are Hill's means for a dense polycrystal at 0 K. They say how a perfect crystal gives at first, and nothing of when it yields or breaks. Our DFT code, VASP or ABINIT gives the forces and stresses, and our own scripts fit the constants to them. Outside our DFT code they also relax the atoms, and they correct VASP's stress for its cutoff."}, "notes": ["VASP strained the relaxed crystal, in revTPSS."], "structure": {"cell": {"a": 5.528, "b": 2.918, "c": 9.98}, "sites": [["Re", "4c", 0.1449, 0.25, 0.2143], ["Re", "4c", 0.1738, 0.25, 0.9356], ["P", "4c", 0.0965, 0.25, 0.6018]], "relaxed_in": "revTPSS", "starting_structure": "a measured one from the Crystallography Open Database"}, "values": {"bulk_modulus_in_GPa": 331, "shear_modulus_in_GPa": 206, "Young's_modulus_in_GPa": 512}, "notes_on_the_results": {"notes": ["Elastic constants in GPa (atoms relaxed under strains of about 2%, x along a and y in the plane of a and b): C₁₁ = 692, C₁₂ = 223, C₁₃ = 212, C₂₂ = 547, C₂₃ = 173, C₃₃ = 555, C₄₄ = 237, C₅₅ = 208, C₆₆ = 194.", "A polycrystal, by Hill's mean: bulk modulus 331 GPa, shear modulus 206 GPa, Young's modulus 512 GPa, Poisson's ratio 0.24."]}, "run_times": {"this_calculation": ["The learned potential PET-OMat, finite-difference Hessian to precondition DFT's relaxation, 6 runs (12 atoms): 8 to 9 s each on 4 vCPUs (AMD EPYC), summing to 53 s.", "VASP, revTPSS relaxation in a fixed cell for the elastic constants, 6 runs (12 atoms, 1,320 k-points): from 22 min (3 steps) to 33 min (4 steps) on 32 vCPUs, summing to 2.5 h.", "Together these used 79 vCPU-hours."]}}